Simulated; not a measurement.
{"formula": "SrCa2O3", "space_group": "P-3m1", "property": "spin–orbit splittings at the band edges", "method": {"name": "r²SCAN with spin–orbit coupling", "program": "dft", "known_error": "In our tests on 11 semiconductors with no atom heavier than tellurium, r²SCAN's split-off energies were typically 5% under the measured ones (in Carrier and Wei, arXiv:cond-mat/0403409), while its gaps are usually too narrow, and its spin splittings have had only one test against measurement (Sakano et al., arXiv:1205.3005)."}, "notes": ["The bands, and so the gap, were made self-consistent with spin–orbit coupling, with no atom moved.", "The crystal has an inversion, which with time reversal keeps every level twofold, so no band's spins are split.", "The remaining notes are on the crystal's structure and ground state.", "The gap in r²SCAN is typically 20 to 30% too narrow, by our tests."], "values": {"r²SCAN_gap_without_the_coupling_eV": 3.95, "r²SCAN_gap_with_the_coupling_eV": 3.94, "valence_top_at": "Γ", "conduction_bottom_at": "M", "valence_spin_splitting_meV": 0, "valence_spin_splitting_coefficient_α_eV_Å": 0, "conduction_spin_splitting_meV": 0, "conduction_spin_splitting_coefficient_α_eV_Å": 0}, "structure": {"cell": {"a": 3.474, "c": 8.535}, "sites": [["Sr", "1a", 0, 0, 0], ["Ca", "2d", "1/3", "2/3", 0.3401], ["O", "1b", 0, 0, 0.5], ["O", "2d", "1/3", "2/3", 0.8198]], "relaxed_in": "r²SCAN", "starting_structure": "a calculated one from the Open Quantum Materials Database"}, "ground_state": {"method": "r²SCAN", "program": "dft", "energy_above_hull_meV_per_atom": 25, "magnetic_order": "none"}, "notes_on_the_results": {"notes": ["Without the coupling, the valence edge at Γ has three levels within 25 meV. With it, the second pair of levels there lies 20 meV lower than the first, and the third 61 meV lower. The closest fit to one threefold level has a split-off energy of 47 meV. That doesn't count as a value, since unrelated levels can fit so small an energy by chance.", "Without the coupling, the conduction edge isn't a threefold level that lies clear of the other bands, so it gets no split-off energy."]}, "run_times": {"this_property": ["r²SCAN+SOC single point with band energies (6 atoms, 144 k-points, with a search for the band edges): 20 s on 16 vCPUs (Intel Xeon)."]}}